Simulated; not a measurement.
{"formula": "BaMgIn", "space_group": "Pnma", "property": "electric field gradients and quadrupole couplings", "method": {"name": "r²SCAN", "program": "dft", "known_error": "In our tests on 74 crystals, 83 quadrupole couplings of various elements lay typically 10% from the measured ones, and within 25% four times in five, though small ones can be far off."}, "notes": ["The gradients are for atoms at rest. Vzz is the tensor's principal value of largest size. A coupling is the size of eQVzz/h, for the isotope's tabulated quadrupole moment Q (Stone, IAEA, INDC(NDS)-0833, 2021).", "Spin–orbit coupling is left out, which can move the gradients at and beside In. In our tests it moved some heavy elements' by next to nothing, and Bi's in Bi₂Se₃ by over half."], "caution": "Some of these results are doubtful; see the notes after them.", "structure": {"cell": {"a": 8.736, "b": 5.265, "c": 8.732}, "sites": [["Ba", "4c", 0.0009, 0.25, 0.1912], ["Mg", "4c", 0.1618, 0.25, 0.5778], ["In", "4c", 0.3049, 0.25, 0.9012]], "relaxed_in": "r²SCAN", "starting_structure": "a calculated one from the Open Quantum Materials Database"}, "values": {"sites": {"Ba": {"Vzz_1e21_V_per_m2": 7.32, "asymmetry": 0.31, "isotope": "137Ba", "quadrupole_coupling_size_MHz": 41.8, "highest_NQR_line_MHz": 21.2}, "Mg": {"Vzz_1e21_V_per_m2": 0.23, "asymmetry": 0.09, "isotope": "25Mg", "quadrupole_coupling_size_MHz": 1.1, "highest_NQR_line_MHz": 0.329}, "In": {"Vzz_1e21_V_per_m2": -3.01, "asymmetry": 0.5, "Vzz_axis": "along b", "isotope": "115In", "quadrupole_coupling_size_MHz": 56.2, "highest_NQR_line_MHz": 9.17}}}, "ground_state": {"method": "r²SCAN", "program": "dft", "energy_above_hull_meV_per_atom": 25, "magnetic_order": "none"}, "notes_on_the_results": {"notes": ["By Löwdin's projections, In's p orbital along the axis of Vzz holds 1.00 electrons, and the two across it 0.95 each on average. These counts move charge from anions to cations, so they compare only between sites with like neighbours, and to about 0.03 electron. In our tests an imbalance of under 0.2 electron followed the gradient poorly.", "At Ba and Mg, a coarser mesh of k-points may change the gradient by up to a quarter, or by 0.04 × 10²¹ V/m² where it is small.", "The remaining notes are on the crystal's structure and ground state.", "The crystal lies 25 meV per atom above another structure of this formula, one from Alexandria in space group P4/nmm."]}, "run_times": {"this_property": ["r²SCAN single point with electric field gradients, 2 runs (12 atoms): 11 s (224 k-points) and 17 s (504 k-points) on 16 vCPUs (AMD EPYC).", "r²SCAN single point (12 atoms, 224 k-points): 15 s on 16 vCPUs (AMD EPYC).", "Together these used 11 vCPU-minutes."]}}